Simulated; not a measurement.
{"material": "NbRu3", "structure_type": "space group Pm-3m", "space_group": "Pm-3m (221)", "method": "Plane-wave PAW DFT, on a perfect, fully ordered crystal. r²SCAN, PBEsol and RPBE each relaxed it at 0 K within its space group, and searched its primitive cell for a lower electronic or magnetic state. Each keeps its own lattice. The main method is r²SCAN, whose lattice and moments any further method takes, with no such search. Spin–orbit coupling is left out unless it's named. Each film or square line is a flawless single crystal at 295 K, with the bulk's bands, and with walls that are assumed to scatter every electron diffusely. Grain boundaries, liners, surface states and confinement are left out, so the narrowest widths only show that model's limit. It's solved in the relaxation-time approximation, in which each state takes the transport time of the nearest patch of the Fermi surface in the bulk's full Boltzmann solution for scattering by phonons. A mean is over 192 evenly spread orientations, as for long grains in series.", "lab_check": "This model passed its lab check on elemental metals' films. With diffuse faces the main method differed from 16 measured rises in resistivity of thin single-crystal films, of 6 elemental metals and nearly all from one laboratory, by 39% on average (12 too low), where our limit for passing is 50%, and gave about half of the one magnet's. It differed from 12 less certain values by a factor of 1.5 on average. An earlier study of this model missed a stricter limit on more films. Lines are unchecked. No compound has a firm check.", "conventional_cell_by_method": {"r²SCAN": {"a_A": 3.872}, "PBEsol": {"a_A": 3.8516}, "RPBE": {"a_A": 3.9135}}, "primitive_cell_in_r²SCAN": {"vectors_A": [[3.872, 0.0, 0.0], [0.0, 3.872, 0.0], [0.0, 0.0, 3.872]], "fractional_sites": [["Nb", 0.0, 0.0, 0.0], ["Ru", 0.0, 0.5, 0.5], ["Ru", 0.5, 0.0, 0.5], ["Ru", 0.5, 0.5, 0.0]]}, "largest_difference_from_a_fuller_solution_on_the_Cartesian_axes_at_5_to_20_nm_percent": {"r²SCAN": 0.5, "PBEsol": 0.3, "RPBE": 0.5, "r²SCAN with spin–orbit coupling": 0.3}, "widths_nm": [2, 3, 4, 5, 7, 10, 15, 20, 30, 50], "mean_resistivity_uohm_cm": {"r²SCAN": {"bulk": 12.8, "film": [25.3, 21.5, 19.4, 18.1, 16.6, 15.5, 14.6, 14.1, 13.6, 13.3], "line": [38.0, 29.8, 25.7, 23.1, 20.2, 17.9, 16.2, 15.3, 14.5, 13.8]}, "PBEsol": {"bulk": 11.9, "film": [24.2, 20.4, 18.4, 17.2, 15.7, 14.5, 13.6, 13.2, 12.7, 12.4], "line": [36.7, 28.7, 24.6, 22.1, 19.2, 17.0, 15.3, 14.4, 13.5, 12.9]}, "RPBE": {"bulk": 13.9, "film": [26.7, 22.8, 20.6, 19.3, 17.8, 16.6, 15.6, 15.2, 14.7, 14.4], "line": [39.7, 31.3, 27.0, 24.4, 21.4, 19.1, 17.3, 16.4, 15.6, 14.9]}, "r²SCAN with spin–orbit coupling": {"bulk": 13.2, "film": [25.9, 22.0, 19.9, 18.6, 17.1, 15.9, 15.0, 14.5, 14.1, 13.7], "line": [38.7, 30.4, 26.2, 23.7, 20.7, 18.4, 16.7, 15.8, 14.9, 14.2]}}, "least_and_most_of_the_orientations_tried_in_r²SCAN_uohm_cm": {"film": {"5 nm": [17.5, 18.5], "10 nm": [15.2, 15.6], "20 nm": [14.0, 14.2]}, "line": {"5 nm": [22.3, 23.5], "10 nm": [17.6, 18.1], "20 nm": [15.2, 15.4]}}, "by_top_face_in_r²SCAN_uohm_cm": {"(001), with the current along [100]": {"film": {"5 nm": 18.3, "10 nm": 15.6, "20 nm": 14.1}, "line": {"5 nm": 23.1, "10 nm": 18.0, "20 nm": 15.4}}, "(001), with the current at right angles to [100]": {"film": {"5 nm": 18.3, "10 nm": 15.6, "20 nm": 14.1}, "line": {"5 nm": 23.1, "10 nm": 18.0, "20 nm": 15.4}}, "(110), with the current along [001]": {"film": {"5 nm": 18.0, "10 nm": 15.4, "20 nm": 14.1}, "line": {"5 nm": 23.1, "10 nm": 18.0, "20 nm": 15.3}}, "(110), with the current at right angles to [001]": {"film": {"5 nm": 17.5, "10 nm": 15.2, "20 nm": 14.0}, "line": {"5 nm": 23.0, "10 nm": 17.9, "20 nm": 15.3}}, "(111), with the current along [10-1]": {"film": {"5 nm": 18.1, "10 nm": 15.4, "20 nm": 14.1}, "line": {"5 nm": 23.2, "10 nm": 18.0, "20 nm": 15.4}}, "(111), with the current at right angles to [10-1]": {"film": {"5 nm": 18.1, "10 nm": 15.4, "20 nm": 14.1}, "line": {"5 nm": 23.0, "10 nm": 17.9, "20 nm": 15.3}}}, "mean_resistivity_of_a_10_nm_line": {"range_across_methods_as_percent_of_their_mean": 12.0, "over_copper's_in_the_same_functional": {"r²SCAN": 2.21, "PBEsol": 2.12, "RPBE": 2.2, "r²SCAN with spin–orbit coupling": 2.27}}, "mean_resistivity_of_a_5_nm_line": {"range_across_methods_as_percent_of_their_mean": 10.0, "over_copper's_in_the_same_functional": {"r²SCAN": 1.59, "PBEsol": 1.54, "RPBE": 1.58, "r²SCAN with spin–orbit coupling": 1.63}}, "run_times": ["r²SCAN relaxation of the crystal, with a search for lower electronic states, in the DFT code (4 atoms): 26 s on 32 vCPUs (AMD EPYC).", "PBEsol relaxation of the crystal, with a search for lower electronic states, in the DFT code (4 atoms): 13 s on 32 vCPUs (AMD EPYC).", "RPBE relaxation of the crystal, with a search for lower electronic states, in the DFT code (4 atoms): 17 s on 32 vCPUs (AMD EPYC).", "r²SCAN phonons and phonon-limited resistivity, in the DFT code (4 atoms): 317 s on 32 vCPUs (AMD EPYC).", "PBEsol phonons and phonon-limited resistivity, in the DFT code (4 atoms): 192 s on 32 vCPUs (AMD EPYC).", "RPBE phonons and phonon-limited resistivity, in the DFT code (4 atoms): 295 s on 32 vCPUs (Intel Xeon).", "r²SCAN with spin–orbit coupling phonons and phonon-limited resistivity, in the DFT code (4 atoms): 936 s on 32 vCPUs (AMD EPYC)."]}